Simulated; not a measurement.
{"material": "amorphous SiO₂/largely crystalline HfO₂ with an oxide layer of 75% Ti and 25% Lu", "family": "dipole layers between amorphous silica and largely crystalline hafnia", "design": {"dopant": "Ti", "codopant": "Lu", "share": 25}, "added_cations_1e14_per_cm2": {"Lu": 1.81, "Ti": 5.44}, "method": "Learned potentials made this structure. NEP89 quenched the two films, and PET-MAD relaxed them, and then, with every mass set to 25 u, melted the middle of the stack at 5000 K, held it at 3200 K for 4.5 ps, cooled it to 1400 K in 9 ps and then to 100 K, and relaxed it. r²SCAN at 500 eV (PAW, Γ point, dipole correction) then relaxed it for up to 12 steps, towards 0.12 eV/Å. Atoms tagged 0 stayed where the potentials put them, and those tagged 2 moved as one body. The undoped stacks' and crystalline oxides' values were calculated beforehand in the DFT code, with the same PAW files. A threshold shift is the vacuum step of a blank, which is the same stack with a layer of HfO₂, less this stack's.", "check_against_measurements": "This method missed its check: for six elements, differences between mean shifts were 0.32 V off, where 0.25 was allowed and predicting no change gives 0.44. That supports a large change's direction, and not its size. The other quantities are unchecked. No measured shift was compared for Lu. Measured with Ti alone, in other stacks: about +0.25 V for 1 nm of its oxide (Maeng et al., Applied Physics Letters 96, 082905, 2010).", "limits": "There is no silicon channel, gate metal or fixed charge, and the layer was put at the interface by hand. The potentials have no explicit long-range electrostatics. PET-MAD's energies favour large dipoles more than r²SCAN's do, so it probably exaggerates differences between layers. The slab's free faces can set its gap. The melt's height is fixed by an assumed volume for each oxide, which the added thickness mostly repeats.", "note": "This is one small glass. Its step scatters from glass to glass by 0.6 to 1.2 V, depending on the layer, so only the mean of many is a prediction. A state's shares are as the DFT code divides it among the atoms, and another division would give other shares.", "zero_of_the_shifts": "The blank only adds HfO₂ to HfO₂, which should shift nothing, yet its vacuum step lies 0.26 ± 0.05 V from that of the stack with no layer, for an unknown cause. So the zero of these shifts is unsure by about that much, and those from the blank were mostly more negative than the measured ones. This layer's mean shift is negative from the blank and positive from the stack with no layer, so the calculation doesn't show which way it moves a threshold.", "threshold_shift_of_all_cells_V": {"mean": -0.099, "standard_error": 0.064, "cells": 126, "mean_from_the_stack_with_no_layer": 0.167}, "left_out_of_the_mean_because": "the gap was under 0.2 eV", "r2SCAN": {"vacuum_step_hafnia_less_silica_eV": -2.871, "slab_gap_eV": 0.031, "highest_filled_state_shares": {"Si": 0.04, "O": 0.96, "Hf": 0.0, "Ti": 0.0, "Lu": 0.0}, "lowest_empty_state_shares": {"Si": 0.0, "O": 0.18, "Hf": 0.04, "Ti": 0.77, "Lu": 0.0}, "threshold_shift_V": 1.624, "largest_force_left_eV_per_angstrom": 0.103, "dopants": {"Lu": {"effective_coordination_number": 5.71, "oxygen_bond_angstrom": 2.231, "share_of_its_oxygens_on_Si": 0.33, "share_of_its_oxygens_on_Hf": 0.67}, "Ti": {"effective_coordination_number": 4.38, "oxygen_bond_angstrom": 1.868, "share_of_its_oxygens_on_Si": 0.36, "share_of_its_oxygens_on_Hf": 0.64}}, "Si_O_Si_bridges": 41, "oxygens_on_one_Si": 14, "O_O_bonds": 0}, "structure_from_the_learned_potentials": {"cell_angstrom": [10.5, 10.5, 29.0], "elements": "Si O O O O O O Si O Si O O Si O Si Si O O O O O O O Si O Si Si Si O Si O O Si O Si O O O Si Si O O O O O O Si Si O O O O O O Si Si O O O O O Si Si O O O O Si O Si O Si Hf O O Hf O O Hf Hf Hf O O Hf O O Hf O O O O O O Hf Hf O O Hf O O O O O O O O Hf O O Hf O O Hf Hf O O Hf O O O O O O Hf O Hf O O O Hf O O O Hf Hf Hf Hf O O O O O Hf Hf O O O Ti O Ti Ti Lu O Lu Ti O O Ti O O O Ti O O O O O", "tags": "11101010101011101001100101010110001111101001011000011100110100110100000121111222111222112121221211121112111222122122121122212111121221212121222211111111111111111111111", "positions_angstrom": [[6.101, 1.757, 13.277], [2.314, 0.291, 11.066], [9.595, 7.745, 14.118], [4.388, 4.452, 6.137], [0.303, 9.505, 11.872], [7.135, 4.186, 6.07], [1.983, 3.01, 11.949], [8.097, 5.47, 6.446], [5.801, 1.283, 14.798], [2.338, 1.19, 5.881], [6.453, 1.0, 9.892], [5.652, 2.505, 7.514], [4.224, 8.862, 12.352], [7.134, 6.81, 9.806], [9.671, 5.577, 12.21], [0.326, 8.301, 8.506], [7.858, 9.132, 18.552], [5.387, 7.601, 8.115], [7.51, 8.94, 7.048], [4.988, 9.815, 11.257], [1.58, 8.313, 14.594], [2.685, 3.723, 7.849], [7.8, 0.941, 7.639], [0.534, 2.895, 11.112], [9.202, 10.196, 5.493], [6.529, 10.348, 11.058], [0.176, 9.542, 5.824], [0.529, 7.077, 14.313], [9.549, 5.746, 5.745], [0.09, 0.353, 12.757], [9.1, 6.831, 11.409], [5.148, 8.707, 5.853], [6.307, 1.23, 8.286], [0.181, 9.492, 7.438], [1.694, 9.288, 11.028], [3.661, 5.348, 12.735], [9.422, 8.246, 9.302], [5.1, 7.536, 12.554], [5.778, 6.312, 9.094], [5.132, 10.328, 6.109], [6.65, 9.055, 15.096], [1.743, 5.409, 5.909], [5.978, 4.854, 8.351], [0.609, 6.084, 12.935], [0.517, 6.892, 7.716], [3.542, 2.121, 9.622], [4.86, 6.033, 11.924], [0.481, 6.482, 6.142], [0.49, 7.967, 5.356], [2.345, 2.781, 5.424], [3.814, 0.568, 5.564], [2.776, 8.368, 11.782], [1.479, 8.669, 9.575], [10.216, 4.276, 11.362], [2.765, 4.144, 6.279], [6.256, 7.944, 6.784], [4.679, 6.137, 10.298], [6.26, 5.242, 12.161], [8.501, 5.274, 8.021], [4.691, 2.052, 12.489], [6.557, 0.323, 5.446], [7.849, 10.387, 6.377], [7.012, 4.677, 13.471], [7.589, 9.136, 10.891], [1.267, 0.123, 5.252], [0.958, 2.572, 9.581], [5.297, 0.058, 7.735], [2.272, 2.344, 8.595], [1.971, 1.234, 7.465], [5.749, 4.013, 6.96], [7.004, 6.656, 6.166], [8.3, 7.755, 10.326], [10.009, 2.192, 23.313], [1.486, 0.434, 16.247], [3.127, 4.316, 15.628], [0.588, 5.671, 19.616], [7.263, 3.957, 20.082], [3.611, 3.941, 23.74], [2.168, 7.44, 22.218], [4.759, 5.689, 23.306], [10.478, 1.382, 15.544], [4.068, 6.147, 19.286], [1.895, 5.546, 17.998], [10.007, 5.691, 23.322], [6.009, 5.69, 21.721], [6.051, 0.439, 23.687], [0.644, 2.22, 19.555], [9.02, 0.128, 16.392], [8.859, 7.442, 23.748], [1.69, 2.879, 17.92], [8.862, 0.448, 23.748], [1.87, 0.478, 19.995], [8.86, 3.94, 23.743], [4.758, 9.187, 23.312], [8.234, 0.667, 18.148], [0.758, 9.185, 21.736], [7.33, 2.484, 18.152], [5.745, 2.138, 19.592], [4.719, 3.832, 20.072], [0.802, 3.943, 23.686], [6.862, 7.39, 19.998], [3.914, 9.74, 13.687], [9.883, 5.261, 17.859], [3.286, 9.188, 21.924], [3.985, 6.882, 16.36], [9.842, 3.789, 19.812], [3.105, 7.389, 18.086], [8.538, 2.193, 21.924], [0.802, 0.441, 23.686], [7.424, 7.442, 22.214], [6.223, 5.161, 14.804], [3.61, 7.439, 23.738], [10.01, 9.191, 23.323], [5.922, 5.538, 19.605], [8.537, 9.194, 21.937], [3.283, 5.69, 21.923], [6.055, 9.363, 19.606], [0.765, 2.19, 21.73], [1.917, 3.987, 20.125], [1.808, 7.391, 20.063], [0.757, 5.694, 21.734], [3.289, 2.188, 21.929], [6.052, 3.946, 23.686], [3.409, 4.01, 18.554], [3.611, 0.438, 23.742], [0.619, 9.196, 19.63], [8.88, 7.748, 16.68], [1.389, 0.654, 13.738], [3.79, 10.003, 16.205], [7.425, 0.443, 22.22], [9.743, 2.666, 17.236], [8.536, 5.693, 21.933], [6.05, 7.436, 23.682], [0.729, 4.302, 16.666], [7.422, 3.943, 22.214], [8.588, 9.037, 15.189], [4.758, 2.19, 23.319], [9.982, 0.485, 19.21], [6.012, 2.196, 21.736], [1.774, 8.995, 18.073], [0.801, 7.442, 23.696], [6.012, 9.186, 21.729], [2.173, 3.939, 22.214], [2.174, 0.439, 22.215], [4.456, 8.758, 18.588], [10.256, 1.644, 11.822], [4.214, 2.192, 18.186], [4.685, 5.282, 15.894], [7.26, 0.584, 20.061], [3.314, 1.754, 11.352], [8.392, 7.352, 18.33], [3.33, 0.225, 18.279], [7.493, 5.638, 18.222], [2.097, 4.469, 13.72], [2.422, 9.91, 14.863], [6.904, 0.615, 12.445], [4.737, 0.413, 19.933], [5.567, 10.312, 15.819], [8.6, 5.091, 13.331], [5.126, 4.683, 17.535], [9.864, 7.461, 19.468], [8.466, 3.982, 18.518], [0.605, 3.196, 14.94], [7.034, 3.056, 13.382], [0.876, 5.893, 15.358], [9.496, 0.201, 13.973], [6.192, 0.162, 17.502]]}, "structure_after_r2SCAN": {"cell_angstrom": [10.5, 10.5, 29.0], "elements": "Si O O O O O O Si O Si O O Si O Si Si O O O O O O O Si O Si Si Si O Si O O Si O Si O O O Si Si O O O O O O Si Si O O O O O O Si Si O O O O O Si Si O O O O Si O Si O Si Hf O O Hf O O Hf Hf Hf O O Hf O O Hf O O O O O O Hf Hf O O Hf O O O O O O O O Hf O O Hf O O Hf Hf O O Hf O O O O O O Hf O Hf O O O Hf O O O Hf Hf Hf Hf O O O O O Hf Hf O O O Ti O Ti Ti Lu O Lu Ti O O Ti O O O Ti O O O O O", "tags": "11101010101011101001100101010110001111101001011000011100110100110100000121111222111222112121221211121112111222122122121122212111121221212121222211111111111111111111111", "positions_angstrom": [[6.2, 1.712, 13.232], [2.432, 0.217, 11.026], [9.769, 7.651, 14.022], [4.388, 4.452, 6.137], [0.431, 9.391, 11.817], [7.135, 4.186, 6.07], [2.04, 2.92, 11.908], [8.097, 5.47, 6.446], [5.9, 1.236, 14.757], [2.338, 1.19, 5.881], [6.489, 0.967, 9.888], [5.652, 2.505, 7.514], [4.344, 8.774, 12.286], [7.129, 6.83, 9.831], [9.775, 5.509, 12.145], [0.326, 8.301, 8.506], [8.044, 8.978, 18.432], [5.387, 7.601, 8.115], [7.51, 8.94, 7.048], [5.097, 9.722, 11.196], [1.767, 8.181, 14.506], [2.685, 3.723, 7.849], [7.8, 0.941, 7.639], [0.578, 2.803, 11.093], [9.202, 10.196, 5.493], [6.621, 10.298, 11.025], [0.176, 9.542, 5.824], [0.694, 6.97, 14.216], [9.549, 5.746, 5.745], [0.196, 0.231, 12.688], [9.185, 6.751, 11.351], [5.148, 8.707, 5.853], [6.307, 1.23, 8.286], [0.181, 9.492, 7.438], [1.819, 9.208, 10.961], [3.838, 5.238, 12.749], [9.45, 8.269, 9.315], [5.211, 7.457, 12.561], [5.806, 6.305, 9.072], [5.132, 10.328, 6.109], [6.795, 8.968, 14.966], [1.743, 5.409, 5.909], [5.978, 4.854, 8.351], [0.746, 5.987, 12.836], [0.517, 6.892, 7.716], [3.563, 2.118, 9.604], [4.992, 5.966, 11.896], [0.481, 6.482, 6.142], [0.49, 7.967, 5.356], [2.345, 2.781, 5.424], [3.814, 0.568, 5.564], [2.901, 8.281, 11.71], [1.548, 8.617, 9.515], [10.266, 4.176, 11.333], [2.765, 4.144, 6.279], [6.256, 7.944, 6.784], [4.722, 6.104, 10.3], [6.403, 5.178, 12.09], [8.501, 5.274, 8.021], [4.788, 2.019, 12.459], [6.557, 0.323, 5.446], [7.849, 10.387, 6.377], [7.157, 4.608, 13.391], [7.699, 9.102, 10.927], [1.267, 0.123, 5.252], [0.962, 2.51, 9.561], [5.297, 0.058, 7.735], [2.272, 2.344, 8.595], [1.971, 1.234, 7.465], [5.749, 4.013, 6.96], [7.004, 6.656, 6.166], [8.35, 7.707, 10.314], [10.202, 2.041, 23.184], [1.674, 0.325, 16.17], [3.231, 4.173, 15.584], [0.786, 5.523, 19.492], [7.444, 3.808, 19.964], [3.804, 3.789, 23.61], [2.362, 7.288, 22.088], [4.952, 5.538, 23.176], [10.652, 1.234, 15.448], [4.268, 5.989, 19.138], [2.087, 5.416, 17.882], [10.2, 5.54, 23.192], [6.202, 5.538, 21.591], [6.244, 0.287, 23.558], [0.825, 2.076, 19.423], [9.234, -0.055, 16.314], [9.052, 7.291, 23.619], [1.858, 2.753, 17.806], [9.056, 0.296, 23.618], [2.056, 0.325, 19.877], [9.053, 3.788, 23.614], [4.951, 9.035, 23.182], [8.412, 0.515, 18.036], [0.952, 9.033, 21.607], [7.493, 2.32, 18.035], [5.927, 1.992, 19.472], [4.912, 3.691, 19.95], [0.995, 3.791, 23.556], [7.055, 7.236, 19.89], [4.049, 9.686, 13.606], [10.093, 5.115, 17.772], [3.48, 9.036, 21.794], [4.166, 6.741, 16.256], [10.041, 3.625, 19.712], [3.284, 7.246, 17.97], [8.731, 2.041, 21.794], [0.996, 0.29, 23.557], [7.617, 7.29, 22.085], [6.375, 5.088, 14.724], [3.804, 7.288, 23.609], [10.203, 9.039, 23.194], [6.117, 5.389, 19.472], [8.73, 9.042, 21.807], [3.476, 5.538, 21.793], [6.246, 9.203, 19.477], [0.958, 2.039, 21.601], [2.116, 3.841, 20.001], [2.009, 7.245, 19.938], [0.95, 5.543, 21.605], [3.483, 2.037, 21.8], [6.245, 3.795, 23.557], [3.606, 3.871, 18.424], [3.804, 0.286, 23.613], [0.794, 9.051, 19.495], [9.059, 7.608, 16.551], [1.49, 0.524, 13.683], [3.966, 9.832, 16.125], [7.618, 0.291, 22.09], [9.924, 2.501, 17.13], [8.729, 5.541, 21.804], [6.244, 7.284, 23.553], [0.92, 4.158, 16.55], [7.615, 3.791, 22.085], [8.727, 8.921, 15.074], [4.951, 2.038, 23.189], [10.168, 0.334, 19.086], [6.205, 2.045, 21.606], [1.937, 8.843, 17.944], [0.994, 7.29, 23.566], [6.205, 9.034, 21.6], [2.366, 3.788, 22.084], [2.367, 0.287, 22.086], [4.628, 8.603, 18.507], [10.334, 1.536, 11.793], [4.385, 2.046, 18.08], [4.82, 5.134, 15.772], [7.454, 0.43, 19.944], [3.401, 1.7, 11.317], [8.586, 7.194, 18.193], [3.526, 0.068, 18.177], [7.679, 5.498, 18.086], [2.227, 4.358, 13.639], [2.584, 9.789, 14.789], [6.982, 0.556, 12.418], [4.937, 0.262, 19.832], [5.722, 10.212, 15.716], [8.735, 5.04, 13.306], [5.31, 4.529, 17.395], [10.065, 7.323, 19.334], [8.653, 3.822, 18.39], [0.75, 3.06, 14.841], [7.165, 2.99, 13.325], [1.029, 5.781, 15.257], [9.599, 0.067, 13.892], [6.362, 0.001, 17.407]]}, "run_times": ["melt and quench of 2 cells with the learned potential PET-MAD, 64 runs (167 atoms): 2,076 to 5,847 s each on 4 vCPUs (AMD EPYC, Intel Xeon).", "r²SCAN relaxation, 128 runs (167 atoms): 122 to 1,165 s each on 16 vCPUs (AMD EPYC, Intel Xeon).", "HSE06 single point, 4 runs (167 atoms): 754 to 1,381 s each on 16 vCPUs (Intel Xeon)."]}